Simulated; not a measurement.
{"formula": "Sr2AuSn6", "space_group": "Amm2", "property": "plasma frequency and Fermi velocity", "method": {"name": "r²SCAN", "program": "The DFT code and BoltzTraP2 26.3.1", "known_error": "In our tests on 28 metals, its plasma frequencies missed the measured ones by 13% in the median and were mostly too high, most of all in the magnets Fe and FeSn, at 1.7 and 2.6 times the measured."}, "notes": ["BoltzTraP2 interpolated the bands from 983 irreducible k-points. The sums over the Fermi surface are at 300 K, without spin–orbit coupling. The plasma frequency is Drude's, unscreened. All electrons are taken to have one mean free path λ, which isn't calculated. Correlations that make electrons heavier are left out.", "The remaining notes are on the crystal's structure and ground state.", "r²SCAN puts grey tin, the reference for Sn, about 0.1 eV per atom too far below white tin, the metal (against the real difference in Mehl et al., arXiv:2010.07168). So a metal's formation energy can be about 0.1 eV too high for each Sn atom, as our fit to measured intermetallics also finds, with a wide scatter. That changes its energy above the hull only where elemental Sn is a competing phase."], "structure": {"cell": {"a": 4.618, "b": 4.532, "c": 25.224}, "sites": [["Sr", "2a", 0, 0, 0], ["Sr", "2a", 0, 0, 0.3351], ["Au", "2b", 0.5, 0, 0.552], ["Sn", "2a", 0, 0, 0.6153], ["Sn", "2a", 0, 0, 0.7295], ["Sn", "2b", 0.5, 0, 0.1163], ["Sn", "2b", 0.5, 0, 0.2304], ["Sn", "2b", 0.5, 0, 0.4462], ["Sn", "2b", 0.5, 0, 0.8784]], "relaxed_in": "r²SCAN", "starting_structure": "a calculated one from the Alexandria database"}, "values": {"plasma_frequency_eV": 4.44, "rms_fermi_velocity_1e5_m_per_s": 8.1, "resistivity_times_mean_free_path_1e-16_ohm_m2": 21.9, "lowest_plasma_frequency_eV": 1.55, "highest_plasma_frequency_eV": 5.51, "resistivity_times_mean_free_path_along_best_axis_1e-16_ohm_m2": 14.3, "resistivity_times_mean_free_path_along_worst_axis_1e-16_ohm_m2": 126}, "ground_state": {"method": "r²SCAN", "program": "dft", "energy_above_hull_meV_per_atom": 53, "magnetic_order": "none"}, "notes_on_the_results": {"notes": ["The plasma frequency is 5.51 eV along a, 5.12 along b and 1.55 along c, with a root mean square of 4.44. On their own k-mesh, these sums have 0.34 states per eV and atom at the Fermi level.", "The resistivity times λ is 14.3 × 10⁻¹⁶ Ω m² along a, 16.9 along b and 126 along c, with a harmonic mean of 21.9."]}, "run_times": {"this_property": ["r²SCAN single point with band energies, 7 runs (9 atoms, 243 k-points): from 15 s (bands at 68 k-points) to 43 s (bands at 320 k-points) on 16 vCPUs (AMD EPYC), summing to 3.6 min.", "BoltzTraP2, band interpolation and Boltzmann transport, 4 runs (9 atoms): from 4 s (5 bands, 68 irreducible k-points) to 9 s (6 bands, 983 irreducible k-points) on 4 vCPUs (AMD EPYC), summing to 22 s.", "Together these used 59 vCPU-minutes."]}}